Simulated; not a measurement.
{"material": "amorphous SiO₂/largely crystalline HfO₂ with an oxide layer of Zr", "family": "dipole layers between amorphous silica and largely crystalline hafnia", "design": {"dopant": "Zr", "codopant": null, "share": 50}, "added_cations_1e14_per_cm2": {"Zr": 7.26}, "method": "Learned potentials made this structure. NEP89 quenched the two films, and PET-MAD relaxed them, and then, with every mass set to 25 u, melted the middle of the stack at 5000 K, held it at 3200 K for 4.5 ps, cooled it to 1400 K in 9 ps and then to 100 K, and relaxed it. r²SCAN at 500 eV (PAW, Γ point, dipole correction) then relaxed it for up to 12 steps, towards 0.12 eV/Å. Atoms tagged 0 stayed where the potentials put them, and those tagged 2 moved as one body. The undoped stacks' and crystalline oxides' values were calculated beforehand in the DFT code, with the same PAW files. A threshold shift is the vacuum step of a blank, which is the same stack with a layer of HfO₂, less this stack's.", "check_against_measurements": "This method missed its check: for six elements, differences between mean shifts were 0.32 V off, where 0.25 was allowed and predicting no change gives 0.44. That supports a large change's direction, and not its size. The other quantities are unchecked. No measured shift was compared for Zr.", "limits": "There is no silicon channel, gate metal or fixed charge, and the layer was put at the interface by hand. The potentials have no explicit long-range electrostatics. PET-MAD's energies favour large dipoles more than r²SCAN's do, so it probably exaggerates differences between layers. The slab's free faces can set its gap. The melt's height is fixed by an assumed volume for each oxide, which the added thickness mostly repeats.", "note": "This is one small glass. Its step scatters from glass to glass by 0.6 to 1.2 V, depending on the layer, so only the mean of many is a prediction. A state's shares are as the DFT code divides it among the atoms, and another division would give other shares.", "zero_of_the_shifts": "The blank only adds HfO₂ to HfO₂, which should shift nothing, yet its vacuum step lies 0.26 ± 0.05 V from that of the stack with no layer, for an unknown cause. So the zero of these shifts is unsure by about that much, and those from the blank were mostly more negative than the measured ones. This layer's mean shift is negative from the blank and positive from the stack with no layer, so the calculation doesn't show which way it moves a threshold.", "threshold_shift_of_all_cells_V": {"mean": -0.075, "standard_error": 0.065, "cells": 125, "mean_from_the_stack_with_no_layer": 0.199}, "r2SCAN": {"vacuum_step_hafnia_less_silica_eV": -1.412, "slab_gap_eV": 3.847, "highest_filled_state_shares": {"Si": 0.0, "O": 0.97, "Hf": 0.03, "Zr": 0.0}, "lowest_empty_state_shares": {"Si": 0.02, "O": 0.32, "Hf": 0.1, "Zr": 0.57}, "threshold_shift_V": -0.671, "largest_force_left_eV_per_angstrom": 0.095, "dopants": {"Zr": {"effective_coordination_number": 4.67, "oxygen_bond_angstrom": 2.033, "share_of_its_oxygens_on_Si": 0.36, "share_of_its_oxygens_on_Hf": 0.5}}, "Si_O_Si_bridges": 42, "oxygens_on_one_Si": 12, "O_O_bonds": 0}, "structure_from_the_learned_potentials": {"cell_angstrom": [10.5, 10.5, 29.0], "elements": "Si Si Si O O Si O Si O O O O O Si O Si O Si O O O Si O O Si O O O O O Si Si Si O Si Si O Si O O O O Si O Si O O O O O Si Si O O O Si Si O O O Si O O Si O O O O O O O O Hf O O O Hf O O O O O O O O O O O Hf Hf O O O O Hf O Hf Hf Hf Hf Hf O O O O Hf O Hf O Hf Hf O O O O Hf O O Hf O Hf Hf Hf O O Hf Hf O Hf Hf O O O O Hf O O O O O O O O O Zr Zr O O O O Zr O O Zr O O O Zr Zr Zr O O O O O Zr O O", "tags": "100000100111101010100010000011111100110000011010001111111110111101101000122212212212222111111221112121211212122211211122211221112212212111221221111111111111111111111111", "positions_angstrom": [[4.694, 6.548, 11.704], [4.351, 6.326, 8.719], [2.448, 8.462, 7.87], [2.838, 4.144, 6.03], [7.627, 9.33, 5.172], [5.653, 1.527, 7.62], [5.132, 0.8, 8.934], [7.677, 0.293, 5.867], [6.146, 0.677, 6.3], [8.79, 5.211, 12.007], [7.503, 9.369, 10.789], [3.958, 6.305, 10.298], [3.404, 10.412, 12.732], [7.079, 5.138, 5.973], [0.96, 7.868, 12.958], [1.261, 4.443, 6.28], [1.051, 3.639, 10.524], [0.442, 7.311, 6.221], [4.532, 9.403, 10.587], [1.574, 8.473, 6.487], [0.241, 3.421, 5.479], [9.214, 2.897, 5.795], [6.778, 4.219, 10.744], [8.537, 1.519, 5.136], [8.112, 7.9, 5.803], [5.745, 7.101, 8.561], [7.882, 7.853, 7.424], [10.353, 6.924, 7.672], [9.232, 4.17, 9.557], [9.499, 0.078, 11.947], [0.121, 7.546, 9.194], [8.962, 10.035, 10.501], [7.148, 8.399, 12.052], [0.348, 6.141, 10.006], [7.291, 6.694, 8.413], [4.309, 4.074, 6.709], [3.906, 7.831, 12.544], [0.926, 9.758, 16.78], [3.362, 9.729, 8.218], [4.557, 2.524, 7.021], [8.149, 4.062, 5.411], [8.451, 0.153, 7.285], [8.473, 1.536, 8.153], [9.727, 8.729, 9.856], [3.92, 10.468, 9.526], [7.405, 5.312, 7.564], [1.526, 8.338, 9.171], [3.285, 7.091, 7.785], [7.002, 2.208, 8.223], [9.685, 7.836, 5.368], [4.553, 9.352, 12.194], [8.194, 4.969, 10.542], [8.044, 6.444, 9.796], [4.691, 5.238, 12.639], [7.626, 1.956, 12.596], [9.09, 1.321, 12.954], [3.24, 1.406, 11.901], [8.956, 0.893, 9.582], [10.149, 2.523, 12.678], [4.376, 4.826, 8.143], [0.894, 3.419, 12.157], [6.165, 7.171, 11.558], [2.904, 0.92, 10.372], [0.312, 4.568, 9.412], [0.984, 4.418, 7.9], [6.019, 9.37, 12.854], [4.703, 2.055, 11.963], [9.368, 2.627, 7.393], [9.036, 0.822, 14.505], [7.318, 6.586, 5.238], [1.026, 5.926, 5.642], [5.529, 4.662, 5.783], [9.002, 9.801, 19.424], [3.798, 6.41, 22.041], [6.286, 1.164, 23.8], [3.798, 9.91, 22.043], [6.758, 2.656, 19.773], [6.328, 6.411, 21.844], [1.081, 6.406, 21.864], [2.415, 1.333, 20.015], [6.285, 4.662, 23.798], [3.486, 1.157, 23.861], [3.584, 1.806, 15.974], [8.725, 8.158, 23.864], [1.04, 4.657, 23.821], [6.285, 8.167, 23.794], [9.055, 2.904, 22.049], [1.122, 8.445, 15.808], [6.137, 9.999, 19.679], [3.778, 8.026, 18.551], [1.068, 0.672, 16.048], [4.751, 4.552, 16.508], [2.477, 4.889, 19.862], [6.327, 9.918, 21.84], [2.337, 6.408, 23.444], [7.76, 0.852, 20.112], [1.119, 6.439, 19.648], [9.074, 4.417, 18.267], [10.173, 1.155, 22.344], [8.267, 10.487, 16.18], [7.578, 9.909, 23.428], [6.243, 6.587, 15.084], [1.082, 9.909, 21.863], [7.438, 10.09, 18.033], [7.72, 4.606, 19.76], [2.337, 2.906, 23.444], [7.615, 8.4, 19.997], [10.17, 4.655, 22.346], [5.1, 8.211, 20.172], [7.578, 6.408, 23.431], [2.337, 9.908, 23.445], [9.054, 9.906, 22.047], [10.413, 4.696, 20.155], [10.409, 0.682, 20.058], [6.33, 2.907, 21.841], [1.439, 3.098, 19.722], [0.229, 3.025, 18.074], [5.239, 1.212, 20.224], [7.578, 2.905, 23.43], [3.485, 8.158, 23.86], [4.916, 4.66, 22.325], [4.146, 4.616, 18.536], [6.707, 6.512, 19.696], [1.082, 2.902, 21.862], [3.801, 2.909, 22.045], [1.173, 6.165, 16.201], [1.639, 10.099, 19.943], [4.724, 9.782, 18.078], [4.915, 8.162, 22.322], [4.918, 1.16, 22.324], [10.411, 8.31, 20.086], [1.041, 8.159, 23.821], [8.724, 4.655, 23.862], [0.044, 5.964, 17.869], [10.171, 8.158, 22.346], [7.925, 6.526, 18.028], [5.488, 3.014, 18.231], [2.48, 8.074, 20.03], [1.042, 1.159, 23.821], [8.728, 1.154, 23.863], [5.132, 6.503, 18.345], [9.055, 6.407, 22.052], [3.484, 4.659, 23.859], [9.866, 6.375, 15.084], [4.756, 5.452, 14.752], [1.762, 2.545, 16.548], [2.037, 9.566, 17.957], [5.993, 3.738, 14.401], [7.957, 2.672, 18.006], [1.472, 4.298, 15.734], [4.668, 0.268, 16.27], [5.232, 4.682, 20.214], [2.906, 6.574, 14.926], [7.99, 6.736, 16.034], [2.501, 6.556, 17.821], [9.92, 9.813, 17.463], [8.414, 7.815, 12.821], [10.027, 6.456, 13.009], [2.428, 8.353, 14.144], [6.193, 3.253, 12.4], [2.786, 3.128, 18.145], [6.51, 1.145, 15.93], [0.863, 4.867, 12.859], [2.174, 2.418, 12.532], [7.937, 8.706, 15.659], [6.511, 3.227, 16.451], [3.877, 9.376, 15.204], [8.045, 4.574, 16.373]]}, "structure_after_r2SCAN": {"cell_angstrom": [10.5, 10.5, 29.0], "elements": "Si Si Si O O Si O Si O O O O O Si O Si O Si O O O Si O O Si O O O O O Si Si Si O Si Si O Si O O O O Si O Si O O O O O Si Si O O O Si Si O O O Si O O Si O O O O O O O O Hf O O O Hf O O O O O O O O O O O Hf Hf O O O O Hf O Hf Hf Hf Hf Hf O O O O Hf O Hf O Hf Hf O O O O Hf O O Hf O Hf Hf Hf O O Hf Hf O Hf Hf O O O O Hf O O O O O O O O O Zr Zr O O O O Zr O O Zr O O O Zr Zr Zr O O O O O Zr O O", "tags": "100000100111101010100010000011111100110000011010001111111110111101101000122212212212222111111221112121211212122211211122211221112212212111221221111111111111111111111111", "positions_angstrom": [[4.709, 6.53, 11.653], [4.351, 6.326, 8.719], [2.448, 8.462, 7.87], [2.838, 4.144, 6.03], [7.627, 9.33, 5.172], [5.653, 1.527, 7.62], [5.144, 0.789, 8.93], [7.677, 0.293, 5.867], [6.146, 0.677, 6.3], [8.717, 5.092, 11.974], [7.499, 9.372, 10.728], [3.921, 6.305, 10.277], [3.454, 10.404, 12.712], [7.079, 5.138, 5.973], [0.958, 7.788, 12.79], [1.261, 4.443, 6.28], [1.064, 3.585, 10.475], [0.442, 7.311, 6.221], [4.551, 9.385, 10.57], [1.574, 8.473, 6.487], [0.241, 3.421, 5.479], [9.214, 2.897, 5.795], [6.736, 4.206, 10.591], [8.537, 1.519, 5.136], [8.112, 7.9, 5.803], [5.745, 7.101, 8.561], [7.882, 7.853, 7.424], [10.353, 6.924, 7.672], [9.24, 4.145, 9.521], [9.53, 0.031, 11.901], [0.13, 7.526, 9.193], [8.97, 10.018, 10.461], [7.156, 8.37, 11.97], [0.338, 6.116, 10.013], [7.291, 6.694, 8.413], [4.309, 4.074, 6.709], [3.932, 7.794, 12.499], [0.866, 9.568, 16.602], [3.362, 9.729, 8.218], [4.557, 2.524, 7.021], [8.149, 4.062, 5.411], [8.451, 0.153, 7.285], [8.473, 1.536, 8.153], [9.723, 8.711, 9.82], [3.934, 10.455, 9.521], [7.405, 5.312, 7.564], [1.536, 8.312, 9.177], [3.285, 7.091, 7.785], [7.002, 2.208, 8.223], [9.685, 7.836, 5.368], [4.574, 9.323, 12.178], [8.17, 4.929, 10.477], [8.07, 6.433, 9.779], [4.719, 5.189, 12.536], [7.671, 1.922, 12.444], [9.108, 1.285, 12.879], [3.271, 1.375, 11.874], [8.973, 0.895, 9.57], [10.194, 2.466, 12.642], [4.376, 4.826, 8.143], [0.925, 3.367, 12.108], [6.175, 7.146, 11.476], [2.9, 0.89, 10.355], [0.315, 4.545, 9.401], [0.984, 4.418, 7.9], [6.051, 9.318, 12.818], [4.735, 2.021, 11.888], [9.368, 2.627, 7.393], [9.007, 0.789, 14.422], [7.318, 6.586, 5.238], [1.026, 5.926, 5.642], [5.529, 4.662, 5.783], [8.927, 9.6, 19.243], [3.703, 6.198, 21.832], [6.19, 0.952, 23.591], [3.703, 9.698, 21.834], [6.686, 2.451, 19.577], [6.232, 6.199, 21.634], [0.985, 6.194, 21.655], [2.36, 1.119, 19.836], [6.189, 4.45, 23.589], [3.391, 0.944, 23.652], [3.536, 1.623, 15.768], [8.63, 7.946, 23.655], [0.945, 4.445, 23.612], [6.19, 7.955, 23.584], [8.96, 2.691, 21.84], [1.047, 8.24, 15.658], [6.056, 9.794, 19.482], [3.707, 7.816, 18.347], [1.058, 0.447, 15.815], [4.678, 4.337, 16.326], [2.392, 4.669, 19.65], [6.232, 9.705, 21.63], [2.242, 6.196, 23.235], [7.684, 0.651, 19.922], [1.052, 6.232, 19.444], [9.028, 4.196, 18.093], [10.077, 0.943, 22.135], [8.21, 10.332, 16.023], [7.483, 9.696, 23.219], [6.167, 6.49, 14.999], [0.987, 9.696, 21.654], [7.364, 9.896, 17.848], [7.636, 4.422, 19.539], [2.242, 2.694, 23.234], [7.536, 8.209, 19.83], [10.074, 4.443, 22.137], [5.02, 7.998, 19.966], [7.483, 6.196, 23.222], [2.242, 9.696, 23.235], [8.959, 9.694, 21.838], [10.332, 4.471, 19.948], [10.344, 0.482, 19.865], [6.234, 2.694, 21.632], [1.368, 2.87, 19.52], [0.175, 2.801, 17.863], [5.165, 1.01, 20.011], [7.482, 2.693, 23.221], [3.39, 7.946, 23.651], [4.821, 4.448, 22.116], [4.071, 4.391, 18.339], [6.628, 6.33, 19.494], [0.987, 2.69, 21.653], [3.705, 2.697, 21.836], [1.117, 5.955, 16.012], [1.58, 9.893, 19.756], [4.647, 9.573, 17.898], [4.82, 7.949, 22.113], [4.822, 0.948, 22.115], [10.332, 8.096, 19.882], [0.946, 7.947, 23.612], [8.629, 4.443, 23.653], [-0.027, 5.753, 17.671], [10.076, 7.946, 22.137], [7.861, 6.417, 17.853], [5.435, 2.804, 18.028], [2.406, 7.858, 19.827], [0.946, 0.947, 23.612], [8.632, 0.942, 23.654], [5.058, 6.288, 18.149], [8.96, 6.195, 21.843], [3.389, 4.447, 23.65], [9.826, 6.225, 14.905], [4.708, 5.329, 14.636], [1.702, 2.341, 16.339], [1.972, 9.376, 17.775], [6.007, 3.652, 14.256], [7.92, 2.457, 17.813], [1.412, 4.093, 15.537], [4.623, 0.103, 16.117], [5.143, 4.456, 20.013], [2.846, 6.409, 14.773], [7.956, 6.59, 15.878], [2.431, 6.346, 17.625], [9.866, 9.662, 17.28], [8.432, 7.764, 12.698], [10.018, 6.388, 12.857], [2.387, 8.21, 14.035], [6.235, 3.22, 12.273], [2.724, 2.886, 17.954], [6.448, 0.978, 15.761], [0.882, 4.828, 12.774], [2.212, 2.394, 12.503], [7.934, 8.561, 15.457], [6.475, 3.052, 16.265], [3.862, 9.17, 15.083], [7.99, 4.425, 16.231]]}, "run_times": ["melt and quench of 2 cells with the learned potential PET-MAD, 64 runs (168 atoms): 2,068 to 5,684 s each on 4 vCPUs (AMD EPYC, Intel Xeon).", "r²SCAN relaxation, 127 runs (168 atoms): 86 to 1,013 s each on 16 vCPUs (AMD EPYC, Intel Xeon).", "HSE06 single point, 4 runs (168 atoms): 453 to 601 s each on 16 vCPUs (AMD EPYC)."]}